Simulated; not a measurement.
{"material": "amorphous Si₄₂Al₂₃Ba₂₃Sr₁₂ oxynitride with 44% N", "nominal_atomic_percent": {"Al": 10.19, "Ba": 10.19, "N": 24.52, "O": 31.2, "Si": 18.6, "Sr": 5.31}, "how_its_cells_were_made": "The learned potential PET-MAD-S 1.6 cooled 6 melts of about 98 atoms (starting temperature 3500 to 4500 K) at 78 to 99 K/ps, with its pressure corrected to DFT's, to 45% of their starting temperature, and then to 300 K in a few ps. VASP, in r²SCAN+rVV10 without spin, then relaxed each glass's atoms and volume at 0 K. Springs kept the hot anions from pairing. So fast a quench leaves more disorder than a real glass has, and the composition may really crystallise or unmix.", "cell": "Number 3 of 6. One cell's values scatter about the glass's.", "atoms_in_the_cell": {"Al": 10, "Ba": 10, "N": 24, "O": 30, "Si": 18, "Sr": 5}, "structure": {"method": "A learned potential's quench, last relaxed in r²SCAN+rVV10 by our DFT code.", "cubic_cell_side_angstrom": 11.352, "positions_angstrom": {"Al": [[9.4, 5.32, 4.88], [8.0, 5.87, 2.01], [10.07, 10.44, 10.79], [6.77, 2.14, 5.46], [3.97, 7.18, 6.99], [7.08, 3.89, 11.29], [10.34, 4.8, 7.59], [9.15, 6.99, 6.78], [9.47, 9.93, 1.95], [9.98, 5.06, 10.57]], "Ba": [[3.54, 2.88, 6.43], [1.25, 2.4, 11.1], [8.96, 2.41, 2.32], [1.71, 9.26, 1.26], [5.0, 0.64, 9.23], [1.57, 6.26, 4.5], [0.29, 9.23, 5.55], [3.73, 5.94, 0.96], [6.38, 5.08, 7.97], [5.7, 4.97, 4.01]], "N": [[10.49, 9.11, 0.68], [1.71, 4.44, 2.3], [10.77, 1.39, 4.77], [8.9, 11.27, 0.78], [7.99, 8.13, 5.73], [8.17, 6.05, 3.77], [8.85, 5.16, 6.62], [10.24, 9.44, 9.09], [5.97, 0.19, 0.41], [1.11, 10.51, 7.6], [8.53, 8.73, 3.02], [5.81, 9.71, 6.43], [5.46, 4.53, 10.87], [4.54, 7.23, 8.73], [10.66, 4.17, 0.69], [10.64, 6.83, 10.36], [10.29, 7.07, 4.95], [1.33, 1.58, 2.65], [10.77, 2.99, 6.74], [5.83, 8.57, 3.79], [4.13, 10.76, 4.29], [11.07, 0.44, 9.96], [10.86, 6.8, 7.67], [0.35, 6.76, 1.63]], "O": [[6.87, 9.15, 1.13], [10.08, 0.24, 7.36], [2.79, 8.58, 6.74], [8.51, 7.55, 8.53], [8.32, 1.66, 6.26], [6.01, 3.62, 6.01], [5.43, 7.02, 5.94], [3.58, 11.19, 6.95], [1.46, 3.34, 4.77], [7.72, 0.15, 9.65], [4.52, 3.15, 8.7], [3.02, 8.27, 3.39], [5.55, 1.03, 6.05], [3.66, 3.03, 3.49], [6.87, 2.18, 3.73], [2.82, 7.83, 10.79], [8.25, 4.73, 10.22], [3.82, 2.19, 11.03], [10.74, 4.21, 9.19], [2.77, 4.48, 10.35], [10.42, 4.07, 4.17], [8.97, 6.75, 0.88], [7.47, 4.29, 1.6], [3.31, 9.78, 9.1], [7.68, 2.2, 11.21], [5.17, 9.08, 10.67], [3.0, 5.75, 6.61], [6.49, 6.84, 1.82], [4.39, 9.79, 1.78], [10.93, 10.67, 3.02]], "Si": [[2.09, 3.07, 3.19], [11.17, 10.82, 8.57], [7.56, 0.52, 11.26], [4.82, 10.92, 5.82], [11.26, 3.06, 5.13], [0.36, 5.09, 1.56], [9.91, 1.51, 6.34], [2.66, 9.98, 7.59], [4.18, 3.6, 10.25], [6.93, 8.3, 2.52], [8.83, 7.61, 4.28], [3.95, 8.38, 9.75], [6.28, 8.39, 5.52], [5.56, 9.97, 0.64], [10.47, 7.42, 0.61], [0.2, 0.72, 3.45], [4.28, 9.32, 3.46], [10.18, 7.7, 8.97]], "Sr": [[4.94, 1.21, 2.56], [7.02, 7.16, 10.57], [7.98, 10.03, 7.69], [1.75, 6.18, 8.99], [9.31, 2.14, 9.28]]}}, "density": {"method": "The volume that VASP's r²SCAN+rVV10 gave after the learned potential's quench.", "known_error": "It was 4% from the measured density (root mean square) in 45 oxide glasses and dense films.", "g_per_cm3": 3.86}, "thermal_conductivity": {"method": "Calculated by the harmonic theory of Allen and Feldman, in r²SCAN+rVV10 without spin, by our plane-wave PAW DFT code. That relaxed the cell's atoms again at its volume, to 0.003 eV/Å, and found its force constants by perturbation theory, at 500 eV and Γ. They were interpolated to 4×4×4 wavevectors, with the long-ranged forces of the Born charges. A mode's diffusivity sums its couplings to the others by the heat flux, and we gave that sum's delta function a Gaussian's standard deviation of 1.3 meV, which is four spacings of the lower half of the modes. The modes have Bose–Einstein statistics, and the structure is frozen at every temperature. Anharmonicity, the long free paths of sound waves, any electrons' heat and a film's interfaces are left out.", "known_error": "It usually reads low, and it failed its check on films. For about 55 bulk oxide glasses at room temperature, it gave a median 0.8 of the measured value, and 0.65 to 1.1 for eight in ten. About a quarter of those were measured as diffusivities, which we multiplied by our own heat capacities. For 19 oxide and nitride films the median was 0.8 too, but that range was 0.5 to 1.6, and it predicted the changes between one laboratory's films no better than assuming none. In–Zn and In–Ga–Zn oxides read 0.45 to 0.75, and no oxide of Hf or Zr could be checked. Other temperatures are nearly unchecked, and the cold values can be much lower still, as Si₃N₄'s was at 100 K.", "at_300_k_w_per_m_k": 0.642, "along_x_y_and_z_at_300_k_w_per_m_k": [0.525, 0.627, 0.776], "by_temperature_w_per_m_k": {"100 K": 0.32, "150 K": 0.444, "200 K": 0.533, "250 K": 0.596, "300 K": 0.642, "400 K": 0.703, "500 K": 0.739, "600 K": 0.761}}, "dielectric_response": {"method": "Perturbation theory in r²SCAN+rVV10 by our DFT code, on a shifted 2×2×2 mesh, with the ions' part from the harmonic modes at Γ. One soft mode can dominate that part in a cell.", "known_error": "These weren't themselves checked against measurements. In 356 oxide cells both constants were a median 2% above those of a method in VASP, whose static constant erred by about 25% against measured oxides. That one was 1.6 to 1.8 times too high for five of nine films with much La or Zr, and only 0.4 to 0.6 of the four highest measured constants, those of Nb₂O₅, SrTa₂O₆, LaLuO₃ and a bismuth borate.", "electronic_dielectric_constant": 3.4, "static_dielectric_constant": 12.1, "mean_born_charges_e": {"Al": 2.51, "Ba": 2.66, "N": -2.29, "O": -2.05, "Si": 2.92, "Sr": 2.49}}, "run_times": ["r²SCAN+rVV10 relaxation, perturbation theory with a field and Allen–Feldman sums in our DFT code (97 atoms): 484 s on 16 vCPUs (AMD EPYC)."]}